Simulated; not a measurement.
{"formula": "Ti2CrPd9", "space_group": "P4/mmm", "property": "magnetocrystalline anisotropy and orbital moments", "method": {"name": "r²SCAN with spin–orbit coupling, in the projected form, by second variation, summed by tetrahedra", "program": "dft", "known_error": "On 20 ferromagnetic metals in our tests, given their measured structures and orders, it had the measured easy direction for 16 and the anisotropy constant within a factor of two for 10, but another order can reverse its sign. r²SCAN has no unique form for spins that can tilt. On 60 random magnets with small cells, in the DFT code but with smearing, older PAW data and coarser k-meshes, the spin–orbit part in its multicollinear form, which we trust less, differed from the projected form's by a median of 21%, and had the other sign for 6. In the projected form, second variation came within 10% of self-consistent runs for 56 of the 58 of those that had both."}, "notes": ["In the calculated order, spins are opposed in all of the Cr–Cr pairs at 3.90 Å and in none at 5.51 Å. The real crystal's pattern can be another.", "The anisotropy is for 0 K, and includes the dipolar energy. We haven't tested the orbital moments against measurements.", "The remaining notes are on the crystal's structure and ground state.", "r²SCAN can give a metal moments that are too large, or that the real one lacks, and can choose the wrong order."], "caution": "Some of these results are doubtful; see the notes after them.", "values": {"anisotropy_constant_MJ_per_m3": 0.1, "anisotropy_energy_meV_per_magnetic_atom": 0.12, "easy_axis": "c", "direction_is_clear_of_the_k_point_error": true, "orbital_moments_μB": {"spins along c": {"Cr": -0.016}, "spins along a": {"Cr": -0.006}}}, "structure": {"cell": {"a": 3.897, "c": 11.7}, "sites": [["Ti", "2g", 0, 0, 0.3299], ["Cr", "1a", 0, 0, 0], ["Pd", "1c", 0.5, 0.5, 0], ["Pd", "2e", 0, 0.5, 0.5], ["Pd", "2h", 0.5, 0.5, 0.3357], ["Pd", "4i", 0, 0.5, 0.1714]], "relaxed_in": "r²SCAN", "starting_structure": "a calculated one from the Alexandria database"}, "ground_state": {"method": "r²SCAN", "program": "dft", "energy_above_hull_meV_per_atom": 0, "magnetic_order": "antiferromagnetic", "kind_of_order_is_decided_in_this_method": false}, "notes_on_the_results": {"notes": ["Spin–orbit coupling is added to the collinear state by second variation. In r²SCAN the spin moments within atomic spheres are Ti ±0.12, Cr ±3.54 μB.", "The easy axis is c. Spins at right angles to it, along a, cost 0.115 meV per magnetic atom more, so K = 0.104 MJ/m³, to within about 0.032 from the k-points and how they are summed.", "In meV per magnetic atom, the energy along a less that along c is made of +0.0208 from spin–orbit coupling in second variation with smearing, +0.0721 from removing the smearing and +0.0222 from the dipolar fields between the atoms (without a sample's shape). Half the change in each element's spin–orbit energy is Ti +0.0167, Cr +0.1707, Pd −0.1448. That splits what two elements cause together equally between them, and would add up to the first part if second order were exact. The shares leave out what removing the smearing adds, so they are at best a rough guide to which element causes the anisotropy.", "Orbital moments are means over a site's atoms, projected on orthogonalised (Löwdin) atomic orbitals, in second variation, and positive where parallel to the atom's spin.", "The elements' parts nearly cancel, so second variation may be far off a self-consistent result.", "The dipolar part is summed over the spin density of the run without spin–orbit coupling. It leaves out each atom's field on itself, taking an atom to be all the points that lie nearest to it.", "In its projected form, r²SCAN sees the spin density only along the direction that is being tested, so a tilt of the spins away from that direction has no exchange field.", "By the DFT code's own check, second variation's spin–orbit part may be off even in sign, through terms of higher order in the coupling or too coarse a k-mesh.", "The finest k-mesh has 3,969 points. The directions' energies are summed on it by tetrahedra, which have no smearing but converge more slowly with the k-mesh. The density, the spin and orbital moments and the elements' shares have a Gaussian smearing of 0.1 eV. The PAW data and the cutoff, of 528 eV, are the defaults of the DFT code.", "The remaining notes are on the crystal's structure and ground state.", "The magnetic order is undecided, since the lowest states are too close to rank with confidence.", "A non-collinear magnetic order, of which none was calculated, is likely to be lower."]}, "run_times": {"this_property": ["r²SCAN single point (24 atoms, 147 k-points, spin-polarised): 38 s on 8 vCPUs (Intel Xeon).", "NumPy and SciPy, dipolar sum over the spin density: 15 s on 8 vCPUs (Intel Xeon).", "r²SCAN single point with force-theorem magnetic anisotropy, continued from the converged state, 2 runs (24 atoms, 147 k-points, spin-polarised): 6.3 min (1,176-point k-mesh for the non-self-consistent bands) and 15 min (3,969-point k-mesh for the non-self-consistent bands) on 8 vCPUs (Intel Xeon).", "Together these used 3.0 vCPU-hours."]}}